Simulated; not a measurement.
{"film": "amorphous InGaZnO₄ (cooled at 3 K/ps)", "defect": "one H in an oxygen vacancy", "method": "Plane-wave PAW DFT in VASP 6.6.1, with the potentials In_d, Ga_d_GW, Zn, O and H, at 450 eV, in a periodic amorphous cell of about 72 metal atoms, made self-consistent at the one k-point (¼, ¼, ¼). Each run begins with a rough one in PBEsol, which in a charged cell gives a BRMIX warning, as it starts from neutral atoms. Every run is a single point at a structure that r²SCAN relaxed in our DFT code, in a cell that a learned potential had quenched. A defect's structure is a minimum from a search about one site. It needn't be the lowest there, nor its charge the stable one. The cell has one defect for about 100 O, and a uniform background cancels any charge. Its O are matched to the perfect film's by the least movement, which also names any vacant site, and a distance from the defect is from the nearest of that site and its H. r²SCAN and LAK are meta-GGAs, and HSE06 is a screened hybrid. A hyperfine coupling, as ESR or ENDOR sees it, is between the cell's one unpaired electron and a nucleus, with the atoms at rest, scalar relativity and no spin–orbit coupling. It has an isotropic (Fermi contact) part and a dipolar one, and its principal values include both. The core's polarisation is included for O, and left out for the metals. The nuclear g-factors are 5.586 for ¹H, −0.758 for ¹⁷O, 1.231 for ¹¹⁵In, 1.344 for ⁶⁹Ga and 0.350 for ⁶⁷Zn, from PySCF's table. An atom's spin is that within its own sphere, so the atoms' spins add up to less than one, and H's small sphere holds only about 37% of a neutral H atom's. The spread is the share of the atoms over which the spin lies, by the participation ratio of their spins' sizes. The pattern's standard deviation is that in field of all the ESR lines together, resolved splittings included, from the couplings of all the cell's In, Ga and H, taken as those isotopes, over all directions, at a g of 2 and in a much greater field. It isn't one line's width, and where one nucleus gives most of it, ESR may see separate lines. In, Ga and Zn count as bonded to O within 2.65, 2.35 and 2.5 Å, and to H within 2.45, 2.2 and 2.25, and H to O within 1.3.", "film's_making": "The film is modelled by 8 cubic, periodic and stoichiometric cells of 168 atoms, with no surface and no hydrogen of their own. A learned potential cooled each from a melt, at 3 K/ps from 1,900 to 700 K, at no pressure. r²SCAN relaxed the cells to zero pressure, though a cube keeps a shear stress of about 1 GPa, and aged them: it put a vacancy (neutral, and +2) or a proton at each O, or a hydride beside each metal atom, relaxed, undid that and relaxed again, and kept any form that was over 0.04 eV lower with no O–O or metal–metal bond. A wider search can still find lower ones. A sputtered or ALD film isn't made so, and its structure may differ.", "known_errors": "Such a form is almost never the stable one, and many sites have none. Of about 2,100, 99% lay over the mean of the two neighbouring charges in HSE06, and a neutral H atom by 1.7 to 3.2 eV. In eight small radicals in r²SCAN, each element's largest principal values were on average within 3% of those of PySCF with all electrons. In another, whose spin lies in a p orbital of O, r²SCAN's isotropic part there was 50% too large, and HSE06's 4%. At a Zn with spin in its d shell, the core's term that is left out can exceed the isotropic coupling. In six defects' cells in r²SCAN, four k-points moved the largest isotropic coupling by at most 3%, though in three the gap closed, so a larger cell, which wasn't tried, might not hold the electron so. LAK's and HSE06's values are at r²SCAN's structure, and would differ at their own. No second code has repeated a film.", "lab_check": "Against the largest principal values at ten nuclei, of interstitial Zn in ZnSe, H in CaF₂, muonium in MgO and the radicals ZnH, GaO and InO, HSE06's median miss was 5%, with eight within 30%, which passes our bars of 15% and three quarters. r²SCAN's was 5%, and LAK's 6%. But the only Ga and In among them, in GaO and InO, were 46 and 68% too small in HSE06, 30 and 44% in r²SCAN, and 10 and 12% in LAK. We found no measured coupling of a vacancy, or in a film.", "series": "Hyperfine couplings: single H atoms in oxygen vacancies in amorphous InGaZnO₄ (cooled at 3 K/ps)", "cell": {"name": "cell 5, site 91", "atoms_with_no_defect": "In24 Ga24 Zn24 O96", "side_Å": 12.88, "film's_density_g/cm³": 5.88}, "charge": "0", "hydrogen_is": "H on metal", "metals_about_the_vacant_site_in_the_perfect_film": "InGaZn", "atoms_within_4_Å_of_the_defect_or_described_below,_by_their_numbers_in_this_cell,_xyz_in_Å": "the vacant site: -0.97 0.32 -0.60; H 167: 0.00 0.00 0.00; Zn 49: -0.19 1.17 1.15; Zn 57: -0.06 -1.45 1.30; Ga 33: -2.74 -0.65 -0.35; In 12: -1.04 2.16 -1.49; O 145: -1.51 2.57 0.57; O 123: -0.99 0.00 2.50; Ga 42: 1.17 -1.26 -2.07; O 159: -1.86 -2.19 0.08; O 82: 0.84 -2.54 -0.72; O 84: 2.89 -0.05 -0.63; O 147: -0.56 -1.67 -2.75; O 139: 1.44 2.07 1.62; O 72: 1.84 -1.59 1.76; O 105: 1.38 0.49 -2.67; O 141: -3.23 2.13 -1.65; O 166: -3.68 0.18 1.03; Zn 53: -3.75 2.06 0.27; O 138: 1.23 2.84 -1.38; Ga 43: 2.67 1.57 -1.49; O 125: -4.12 -0.88 -1.57; Zn 59: -3.81 0.56 -2.85; O 104: -0.89 2.84 -3.42; Ga 37: -1.29 -0.89 -4.21; In 23: 3.61 -0.39 1.31; In 11: -1.00 -3.44 -1.61; O 153: -0.81 -2.94 2.43; O 144: -2.55 0.41 -4.25; In 10: -5.87 -0.42 -0.21; Zn 62: -5.05 2.91 -2.11", "about_this_form": ["A wider search in r²SCAN has since found a lower form at this site and charge.", "In r²SCAN this form's highest filled level lies over the conduction edge or within 0.3 eV of it, so in a larger cell the band may take its electrons."], "electrons": "one more than O²⁻, OH⁻, H⁻ and H₂ need", "spin's_spread": {"r²SCAN": 0.053, "LAK": 0.051, "HSE06": 0.048}, "atom_with_the_most_spin_in_its_sphere": {"r²SCAN": "Ga 33", "LAK": "Ga 33", "HSE06": "Ga 33"}, "nuclei,_which_are_any_H_and_the_atoms_with_the_most_spin_or_contact_density": [{"nucleus": "¹H of atom 167", "neighbours_(and_how_many_O_each_metal_has)": "Zn at 1.65 Å (3 O), Zn at 1.95 Å (5 O); nearest O at 2.69 and 2.78 Å", "spin_in_s,_p_and_d": {"r²SCAN": "0.038 0.001 0.000", "LAK": "0.037 0.001 0.000", "HSE06": "0.035 0.001 0.000"}, "isotropic_coupling_MHz": {"r²SCAN": 150, "LAK": 147, "HSE06": 135}, "principal_values_MHz": {"r²SCAN": [147, 148, 155], "LAK": [144, 145, 152], "HSE06": [132, 132, 141]}}, {"nucleus": "⁶⁹Ga of atom 33", "neighbours": "O at 1.82, 1.86 and 1.86 Å; nearest metal Zn at 2.96 Å", "from_the_defect_Å": 2.03, "in_the_perfect_film": "O at 1.83, 1.87, 1.88 and 1.88 Å; nearest metal Zn at 2.99 Å", "moved_from_there_Å": 0.18, "spin_in_s,_p_and_d": {"r²SCAN": "0.084 0.083 0.006", "LAK": "0.087 0.085 0.005", "HSE06": "0.081 0.082 0.008"}, "isotropic_coupling_MHz": {"r²SCAN": 1649, "LAK": 1722, "HSE06": 1561}, "principal_values_MHz": {"r²SCAN": [1594, 1597, 1757], "LAK": [1661, 1664, 1841], "HSE06": [1505, 1509, 1668]}}, {"nucleus": "¹¹⁵In of atom 12", "neighbours": "O at 2.05, 2.16, 2.19 and 2.37 Å; nearest metal Zn at 2.95 Å", "from_the_defect_Å": 2.04, "in_the_perfect_film": "O at 2.05, 2.12, 2.18, 2.18 and 2.35 Å; nearest metal Zn at 2.90 Å", "moved_from_there_Å": 0.09, "spin_in_s,_p_and_d": {"r²SCAN": "0.049 0.026 0.005", "LAK": "0.048 0.029 0.005", "HSE06": "0.060 0.029 0.006"}, "isotropic_coupling_MHz": {"r²SCAN": 1543, "LAK": 1379, "HSE06": 1725}, "principal_values_MHz": {"r²SCAN": [1511, 1513, 1604], "LAK": [1344, 1347, 1447], "HSE06": [1688, 1690, 1798]}}, {"nucleus": "¹⁷O of atom 141", "neighbours_(and_how_many_O_each_metal_has)": "Zn at 1.99 Å (5 O), Zn at 2.03 Å (5 O), Zn at 2.06 Å (4 O), In at 2.19 Å (4 O)", "from_the_defect_Å": 3.07, "in_the_perfect_film": "Zn at 2.00 Å (5 O), Zn at 2.02 Å (5 O), Zn at 2.05 Å (4 O), In at 2.18 Å (5 O)", "moved_from_there_Å": 0.03, "spin_in_s,_p_and_d": {"r²SCAN": "0.008 0.047 0.000", "LAK": "0.007 0.049 0.000", "HSE06": "0.009 0.046 0.000"}, "isotropic_coupling_MHz": {"r²SCAN": -68.3, "LAK": -68.8, "HSE06": -74.7}, "principal_values_MHz": {"r²SCAN": [-58.3, -59.2, -87.5], "LAK": [-59.2, -59.8, -87.3], "HSE06": [-63.9, -65.2, -95.0]}}, {"nucleus": "¹⁷O of atom 125", "neighbours_(and_how_many_O_each_metal_has)": "Ga at 1.86 Å (3 O), Zn at 1.95 Å (4 O), Zn at 2.09 Å (5 O), In at 2.27 Å (6 O)", "from_the_defect_Å": 3.51, "in_the_perfect_film": "Ga at 1.88 Å (4 O), Zn at 1.93 Å (4 O), Zn at 2.13 Å (5 O), In at 2.29 Å (6 O)", "moved_from_there_Å": 0.17, "spin_in_s,_p_and_d": {"r²SCAN": "0.005 0.035 0.000", "LAK": "0.005 0.039 0.000", "HSE06": "0.005 0.034 0.000"}, "isotropic_coupling_MHz": {"r²SCAN": -44.8, "LAK": -44.8, "HSE06": -43.3}, "principal_values_MHz": {"r²SCAN": [-37.4, -37.6, -59.6], "LAK": [-37.3, -37.4, -59.7], "HSE06": [-35.8, -36.1, -58.0]}}, {"nucleus": "⁶⁷Zn of atom 62", "neighbours": "O at 1.95, 2.03, 2.04, 2.09 and 2.30 Å; nearest metal Zn at 2.76 Å", "from_the_defect_Å": 5.06, "in_the_perfect_film": "O at 1.96, 2.02, 2.03, 2.10 and 2.30 Å; nearest metal Zn at 2.76 Å", "moved_from_there_Å": 0.02, "spin_in_s,_p_and_d": {"r²SCAN": "0.007 0.004 0.001", "LAK": "0.006 0.004 0.001", "HSE06": "0.006 0.004 0.001"}, "isotropic_coupling_MHz": {"r²SCAN": 30.6, "LAK": 27.7, "HSE06": 27.6}, "principal_values_MHz": {"r²SCAN": [29.5, 30.0, 32.2], "LAK": [26.7, 27.1, 29.4], "HSE06": [26.6, 27.0, 29.1]}}, {"nucleus": "¹¹⁵In of atom 10", "neighbours": "O at 2.09, 2.14, 2.20, 2.24, 2.27 and 2.58 Å; nearest metal Ga at 3.14 Å", "from_the_defect_Å": 4.97, "in_the_perfect_film": "O at 2.11, 2.14, 2.19, 2.28, 2.29 and 2.51 Å; nearest metal Ga at 3.21 Å", "moved_from_there_Å": 0.1, "spin_in_s,_p_and_d": {"r²SCAN": "0.005 0.000 0.000", "LAK": "0.004 0.000 0.000", "HSE06": "0.004 0.000 0.000"}, "isotropic_coupling_MHz": {"r²SCAN": 149, "LAK": 114, "HSE06": 120}, "principal_values_MHz": {"r²SCAN": [148, 149, 151], "LAK": [114, 114, 116], "HSE06": [119, 119, 122]}}], "ESR_pattern's_standard_deviation_mT": {"whole": {"r²SCAN": 172.3, "LAK": 157.9, "HSE06": 188.3}, "without_the_nucleus_that_adds_most": {"r²SCAN": 68.0, "LAK": 70.0, "HSE06": 63.8}}, "run_times": ["r²SCAN single point with spin, and hyperfine couplings, in VASP (168 atoms): 1,962 s on 16 vCPUs (Intel Xeon).", "LAK single point with spin, and hyperfine couplings, in VASP (168 atoms): 2,718 s on 16 vCPUs (AMD EPYC).", "HSE06 single point with spin, and hyperfine couplings, in VASP (168 atoms): 3,551 s on 32 vCPUs (AMD EPYC)."]}